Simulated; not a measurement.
{"formula": "Ba2Ca2Cu3HgO8", "space_group": "P4/mmm", "property": "lattice thermal conductivity", "of": {"temperature_K": 600}, "method": {"name": "the phonons' Boltzmann equation with three-phonon, four-phonon and isotope scattering but none by spins, and wave-like tunnelling between branches, on forces from r²SCAN", "program": "The DFT code, phono3py 4.13 and FourPhonon 1.3, with our own scripts for the force constants", "known_error": "In our test of r²SCAN near 300 K on 7 crystals with such strongly damped phonons, it was typically a factor of 1.4 from the measured value, and mostly too low. None of those was a metal or a magnet, or held hydrogen."}, "notes": ["The crystal is taken as perfectly ordered, and any mixing of its elements on one kind of site, as in a solid solution, would usually lower the conductivity, and greatly if their masses differ widely.", "The conductivity is a mean over directions, for the perfect lattice as it is at 0 K, whether or not that survives to this temperature.", "The force constants were fitted to the forces in 34 randomly displaced supercells, without the long-range forces of Born charges, for which the crystal's gap in r²SCAN is too narrow.", "The forces are those of the antiferromagnetic state that was calculated, at 0 K. Heat that the spins carry is left out, and so is their scattering of phonons. That scattering would lower the lattice's part, above all where the spins are disordered. In our test at 300 K, MnF₂, MnO and MnTe, and NiO and Fe₂O₃ with a U, came out at 0.7 to 1.4 times their measured conductivities, but Cr₂O₃ at 3.4 times.", "The strongest bonds set the cubic forces' share, which says little of a loosely held atom.", "The carriers' medians are weighted by the heat that each mode carries, and that of the free path needn't be the product of the other two. These medians follow whichever modes still carry the heat, so more scattering can raise them.", "The carriers' speed along a direction is only its part that way, and the figures that name no direction are of the mean.", "Branches are counted from the lowest at each wavevector.", "The phonons' mesh has 507 wavevectors, and a listed mode's share of the heat is that of all its equivalent wavevectors together. The modes nearest Γ also stand for the longer waves that the mesh misses, so their shares, and those of the lowest frequencies, depend on the mesh. The four-phonon rates are sampled at random, so the lifetime and share of a mode that is scattered mostly that way can be far off.", "Tunnelling between branches is in the conductivity, and is left out of the shares of the heat and of the medians.", "An element's sites are numbered in the order in which the structure lists them.", "The heat capacity and the diffusivity too are the vibrations' alone.", "Wavevectors q are in the reciprocal axes of the conventional cell.", "The values leave out spin–orbit coupling.", "The remaining notes are on the crystal's structure and ground state.", "r²SCAN binds monovalent Cu in oxides too weakly against divalent Cu and the metal, by about 0.1 eV for each Cu atom in our test against measurement. So it makes Cu₂O unstable against CuO and Cu, though the real one is stable.", "r²SCAN can choose the wrong magnetic order, or give one to a crystal that really has none."], "caution": "Some of these results are doubtful; see the notes after them.", "structure": {"cell": {"a": 3.855, "c": 15.995}, "sites": [["Ba", "2g", 0, 0, 0.3158], ["Ca", "2g", 0, 0, 0.0988], ["Cu", "1c", 0.5, 0.5, 0], ["Cu", "2h", 0.5, 0.5, 0.1925], ["Hg", "1d", 0.5, 0.5, 0.5], ["O", "2f", 0, 0.5, 0], ["O", "2h", 0.5, 0.5, 0.3765], ["O", "4i", 0, 0.5, 0.1959]], "relaxed_in": "r²SCAN", "starting_structure": "a calculated one from the Materials Project"}, "values": {"conductivity_W_per_m_K": 2.0, "conductivity_by_axis_W_per_m_K": {"a": 2.4, "b": 2.4, "c": 1.1}, "isotopically_pure_conductivity_W_per_m_K": 2.0, "conductivity_in_100_nm_grains_W_per_m_K": 1.8, "conductivity_by_axis_within_one_100_nm_grain_W_per_m_K": {"a": 2.3, "b": 2.3, "c": 0.85}, "frequency_below_which_heat_is_carried_in_100_nm_grains_cm-1": {"50%": 136, "90%": 460}, "percent_of_heat_by_the_lowest_three_branches_in_100_nm_grains": 18, "lattice_thermal_diffusivity_mm2_per_s": 0.74, "isochoric_heat_capacity_MJ_per_m3_K": 2.67, "heat_carriers": {"median_free_path_nm": 2.9, "median_speed_km_per_s": 2.4, "median_lifetime_ps": 1.2, "percent_of_heat_capacity_that_carries_half_the_heat": 4.0}, "heat_carriers_along_the_best_direction": {"median_speed_km_per_s": 2.1, "median_lifetime_ps": 0.98, "percent_of_heat_capacity_that_carries_half_the_heat": 3.2}, "heat_carriers_along_the_worst_direction": {"median_speed_km_per_s": 1.4, "median_lifetime_ps": 15, "percent_of_heat_capacity_that_carries_half_the_heat": 0.03}, "frequency_below_which_heat_is_carried_cm-1": {"50%": 119, "90%": 425}, "percent_of_heat_by_frequency_cm-1": {"0 to 100": 46, "100 to 200": 29, "200 to 300": 11, "300 to 400": 4, "400 to 500": 4, "500 to 600": 6}, "percent_of_heat_by_branch": {"1": 11, "2": 9, "3": 4, "4": 5, "5": 9, "6": 3, "7 to 48": 60}, "modes_that_carry_the_most_heat": [{"branch": 5, "at": "q = (0, 0, 1/3)", "equivalent_wavevectors": 2, "frequency_cm-1": 32, "speed_km_per_s": 4.4, "lifetime_ps": 17, "percent_of_heat": 3.0}, {"branch": 2, "at": "q = (1/13, 0, 0)", "equivalent_wavevectors": 4, "frequency_cm-1": 23, "speed_km_per_s": 2.8, "lifetime_ps": 21, "percent_of_heat": 2.6}, {"branch": 5, "at": "q = (1/13, 0, 1/3)", "equivalent_wavevectors": 8, "frequency_cm-1": 44, "speed_km_per_s": 4.5, "lifetime_ps": 6.5, "percent_of_heat": 2.5}, {"branch": 2, "at": "q = (0, 0, 1/3)", "equivalent_wavevectors": 2, "frequency_cm-1": 11, "speed_km_per_s": 1.4, "lifetime_ps": 140, "percent_of_heat": 2.5}, {"branch": 1, "at": "q = (0, 0, 1/3)", "equivalent_wavevectors": 2, "frequency_cm-1": 11, "speed_km_per_s": 1.4, "lifetime_ps": 140, "percent_of_heat": 2.5}, {"branch": 1, "at": "q = (1/13, 0, 1/3)", "equivalent_wavevectors": 8, "frequency_cm-1": 26, "speed_km_per_s": 2.6, "lifetime_ps": 12, "percent_of_heat": 2.4}, {"branch": 1, "at": "q = (1/13, 0, 0)", "equivalent_wavevectors": 4, "frequency_cm-1": 13, "speed_km_per_s": 2.2, "lifetime_ps": 25, "percent_of_heat": 1.9}, {"branch": 13, "at": "q = (2/13, 1/13, 1/3)", "equivalent_wavevectors": 16, "frequency_cm-1": 135, "speed_km_per_s": 5.9, "lifetime_ps": 1.2, "percent_of_heat": 1.6}], "heat_capacity_weighted_anharmonic_linewidth_percent_of_frequency": 7.2, "cubic_forces_at_classical_thermal_displacements_percent_of_harmonic": 29, "four_phonon_percent_of_heat_carrying_phonons_scattering": 17, "tunnelling_percent_of_conductivity": 22}, "ground_state": {"method": "r²SCAN", "program": "dft", "energy_above_hull_meV_per_atom": 2, "magnetic_order": "antiferromagnetic"}, "notes_on_the_results": {"notes": ["The conductivity would be 20% higher without four-phonon scattering, and 1% lower in the relaxation-time approximation.", "Our own correction for the longest sound waves, which phono3py's mesh samples poorly, gives 7% of the conductivity.", "The grains' walls are taken to scatter every phonon. The conductivity in grains includes 0.44 W/(m K) of tunnelling, which was calculated again with the walls' scattering added to the modes' widths. The values by axis within one grain include tunnelling.", "Tunnelling isn't calculated again for the mean values without four-phonon scattering and with one isotope of each element, but is held at 0.44 W/(m K).", "By the fitted force constants, the lowest optical mode at Γ is 38 cm⁻¹, moving the atoms mostly perpendicular to c, with 63% of its kinetic energy on Ba, 18% on Cu (18% on Cu2) and 16% on O; and the lowest mode of the waves that double the cell, at Z, is 14 cm⁻¹, moving the atoms mostly perpendicular to c, with 37% of its kinetic energy on Ba, 30% on Cu (19% on Cu2 and 11% on Cu1), 20% on O and 13% on Ca. Under 40 cm⁻¹ the fit can be off by tens of cm⁻¹, and can hide a weak instability. A mode can be low because its atoms are heavy, so these shares needn't show which atom is held most loosely.", "At 600 K its phonons are strongly damped. Heat then also shifts their frequencies, which is left out, and can change the value by a third or more.", "In its harmonic spectrum, by frozen waves, a mode at Γ or on the zone's boundary is too soft, beside the calculation's noise, to be sure of its frequency or that it's real.", "The remaining notes are on the crystal's structure and ground state.", "Without a U, the gap in r²SCAN of a compound with moments on an open d shell can be several times too narrow."]}, "run_times": {"this_property": ["Drawing of randomly displaced supercells: 2 s on 4 vCPUs (AMD EPYC).", "r²SCAN single point, 38 runs (spin-polarised): from 2.0 min (96 atoms, 16 k-points) to 10 min (160 atoms, 2×2×2 k-mesh) on 16 vCPUs, summing to 4.3 h.", "phono3py and FourPhonon, phonon Boltzmann transport with three-phonon scattering and randomly sampled four-phonon processes, after a fit of force constants to given forces (16 atoms, 507 three-phonon q-points): 3.6 min on 16 vCPUs (AMD EPYC).", "Together these used 70 vCPU-hours."]}}